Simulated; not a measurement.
{"formula": "V(SO4)F3", "space_group": "Pbcn", "property": "Bader charges", "method": {"name": "r²SCAN+rVV10, with Bader's analysis of the density", "program": "our DFT code", "known_error": "In our tests on over 100 crystals, our DFT code's and VASP's mean charges of an element differed by 0.01 e in the median, and by about 0.3 e at most, in perchlorates, where our DFT code's match a calculation with all the electrons."}, "notes": ["Sites are numbered by element in the order of the structure's list, and are given only where an element's atoms differ by 0.05 e or more.", "A Bader charge is not an oxidation state: in a salt it's usually smaller, and in an alloy it also counts how the atoms share the space.", "Our own script averages the atoms' charges, and gives any maximum of the density on a bond between two like atoms of a non-metal or metalloid to those atoms."], "caution": "The crystal's structure or ground state is in some doubt; see the notes after the results.", "values": {"mean_charges_e": {"V": 2.51, "S": 3.98, "O": -1.22, "F": -0.54}, "charges_of_unlike_sites_e": {"O1": -1.14, "O2": -1.3, "F1": -0.63, "F2": -0.5}, "mean_basin_volumes_Å3": {"V": 6.1, "S": 3.8, "O": 15.9, "F": 14.8}}, "structure": {"cell": {"a": 10.364, "b": 7.034, "c": 7.043}, "sites": [["V", "4a", 0, 0, 0], ["S", "4c", 0, 0.3672, 0.25], ["O", "8d", 0.059, 0.2211, 0.1049], ["O", "8d", 0.1037, 0.4661, 0.3372], ["F", "4c", 0, 0.8909, 0.25], ["F", "8d", 0.1572, 0.0737, 0.4654]], "relaxed_in": "r²SCAN+rVV10", "starting_structure": "a calculated one from the Alexandria database"}, "ground_state": {"method": "r²SCAN+rVV10", "program": "our DFT code", "energy_above_hull_meV_per_atom": 106, "magnetic_order": "none"}, "notes_on_the_results": {"notes": ["The basins leave out 8% of the cell, where the density is under 0.001 electrons per bohr³.", "The remaining notes are on the crystal's structure and ground state.", "At its size, the gap in r²SCAN+rVV10 is typically 20 to 40% too narrow, by our tests, and can be under half the real one."]}, "run_times": {"this_property": ["Our DFT code, r²SCAN+rVV10 single point with Bader charges (36 atoms, 72 k-points): 35 s on 16 vCPUs (Intel Xeon)."]}}